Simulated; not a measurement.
{"formula": "InSb", "space_group": "P6_3mc", "property": "point defect", "of": {"defect": "Sn on Sb's site"}, "method": {"name": "HSE06 supercell at one k-point, with the atoms held where r²SCAN+rVV10 left them after a search in PBEsol, and corrected for its size", "program": "VASP 6.6.1, with our DFT code for the band gap and the permittivities, and pydefect 0.10.1 for the correction", "known_error": "Only two deep acceptors' levels were checked, which were 0.06 and 0.13 eV deeper than measured."}, "notes": ["Only the nearest neighbours are listed, so longer bonds may be left out.", "A shallow level's depth isn't the hybrid's own, since the model takes its mass and permittivity from the study in r²SCAN.", "The remaining notes are on the crystal's structure and ground state.", "A real form can lie above another if it is made at high pressure or temperature. DFT can also misrank two forms, as r²SCAN puts rutile above anatase, and hcp Co above bcc.", "With spin–orbit coupling a gap in r²SCAN+rVV10 is usually too narrow, so it needn't be nearer the real one than the gap without."], "caution": "Some of these results are doubtful; see the notes after them.", "structure": {"cell": {"a": 4.597, "c": 7.575}, "sites": [["In", "2b", "1/3", "2/3", 0], ["Sb", "2b", "1/3", "2/3", 0.3737]], "relaxed_in": "r²SCAN+rVV10", "starting_structure": "a calculated one from the Materials Project"}, "values": {"host_band_gap_eV": 0.37, "stable_charges": [0, -1], "transition_levels": [{"charges": "0/-1", "above_valence_band_eV": 0.03, "below_conduction_band_eV": 0.34, "kind": "shallow acceptor"}]}, "ground_state": {"method": "r²SCAN+rVV10", "program": "our DFT code", "energy_above_hull_meV_per_atom": 9, "magnetic_order": "none"}, "notes_on_the_results": {"notes": ["Charges from +1 to −1 were calculated, in a supercell of 48 atoms whose images lie 11.9 Å apart. There, at one mean-value k-point, away from Γ, VASP relaxed six defect structures with PBEsol, and then, with r²SCAN+rVV10, the best at each charge that the defect held. A relaxation stops, often at its first step in the second functional, once it is predicted to gain under 4 meV more in the first or 8 meV in the second, and that gain is counted. One that runs out of steps may have up to 50 meV left. The size correction (after Kumagai and Oba) uses a static permittivity of 14.0 to 15.3 by axis, from our DFT code's perturbation theory with r²SCAN. That functional gives this crystal a direct gap of only 0.14 eV, so the permittivity is a rough one, from a coarse k-mesh that avoids the points of high symmetry.", "VASP then ran HSE06 on two of the defect's structures and on the perfect cell, with the atoms held. Those are the states that were stable in r²SCAN or might become so, and the hybrid hasn't tested any other charge. The valence-band top is the perfect cell's highest level, moved by r²SCAN's step from its k-point to the true top, and the gap of 0.4 eV is HSE06's by our DFT code. Spin–orbit coupling is left out, and may narrow that gap by up to a few tenths of an eV.", "As the Fermi level rises through the gap, the defect's charge goes from 0 to −1. (0/−1) is shallow: no deeper state of its hole was found, and a hydrogen-like model with a calculated band mass of 0.44 free-electron masses binds it by roughly 0.029 eV. No positive state was found to be stable in the gap.", "Counting from the valence-band top, the study from r²SCAN+rVV10's energies, in the same gap, has (0/−1) shallow, about 0.029 eV from the valence-band top by a hydrogen-like model.", "At a charge of −1, it has 4 In at 2.76 Å, where Sb had 4 In at 2.82 Å.", "The remaining notes are on the crystal's structure and ground state.", "The crystal lies 9 meV per atom above another structure of this formula, a measured one (COD 9008853) in space group F-43m.", "In r²SCAN+rVV10, a gap as narrow as this crystal's is often half the real one, or less."]}, "run_times": {"this_property": ["Our DFT code, r²SCAN single point, 2 runs (4 atoms): 12 s (75 k-points) and 14 s (320 k-points) on 4 vCPUs (Intel Xeon).", "Our DFT code, r²SCAN single point with band energies, 3 runs (4 atoms, 196 k-points): from 5 s (bands at 4 k-points) to 25 s (bands at 90 k-points) on 4 vCPUs, summing to 43 s.", "Our DFT code, HSE06 single point (4 atoms, 144 k-points): 15 s on 16 vCPUs (AMD EPYC).", "Our DFT code, HSE06 single point with band energies, 2 runs (4 atoms, 144 k-points, bands at 3 k-points): 29 to 39 s each on 16 vCPUs.", "Our DFT code, r²SCAN DFPT permittivity and Born charges with their ground state (4 atoms, 75 k-points): 98 s on 4 vCPUs (AMD EPYC).", "Our DFT code, r²SCAN DFPT Γ-point phonons with their ground state (4 atoms, 75 k-points): 3.7 min on 4 vCPUs (AMD EPYC).", "pydefect, finite-size charge corrections, 6 runs: 2 to 3 s each on 4 vCPUs, summing to 13 s.", "Its runs, timed or not, include those on the perfect crystal, and the semilocal search for the defect's structures."]}}